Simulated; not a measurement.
{"material": "amorphous Y₀.₇Tb₀.₃O₁.₀₉N₀.₂₇ on 4H-SiC", "family": "amorphous insulators on GaN and silicon carbide", "design": {"channel": "4H-SiC", "host": "Y", "guest": "Tb", "share": 0.3, "nitrogen": 0.2}, "what": "one cell of amorphous Y₀.₇Tb₀.₃O₁.₀₉N₀.₂₇", "formula": "Tb12Y29N11O45", "method": "Quenched from the melt with the learned potential PET-MAD, which also gave the vibrations, and relaxed with its cell in r²SCAN (our DFT code). The gap with vibrations is from one snapshot, so its difference from the gap at rest is noisy. A gap is at Γ. It passes over one filled level for every 20 anions, and up to as many empty ones that are spread over fewer than ten atoms. The optical permittivity is from r²SCAN in VASP.", "check_against_measurements": {"summary": "Barriers for holes were compared with 18 photoemission values from three groups, mostly of simple oxides on GaN. A change of insulator within one group's values was 0.63 eV off, against 1.03 eV for predicting no change, but among the metal oxides alone it was hardly better than predicting no change. Barriers for electrons failed the same check (1.6 eV off, no better than no change), and oxynitrides, the interface's own dipole and the other properties are unchecked.", "properties": {"barrier for holes": {"bar": "missed, with an error in a change of 0.63 eV, where 0.5 was allowed and predicting no change gives 1.03", "least_change_taken_as_resolved": "0.65 eV"}}, "failed": {"barrier for electrons": "an error in a change of 1.63 eV, against a bar of 0.50 and 1.60 for predicting no change"}}, "known_limit": "Against 12 measured cases on GaN and SiC, ten of this method's conduction edges were within about 0.8 eV, as often high as low. MgO's was about 3 eV too low, and that of an oxide of Al and Ti 1.5 eV too high. So a change in the barrier for electrons between insulators was no better than predicting none. Where our DFT code holds a lanthanide's 4f shell in the core, it uses pslibrary's PAW files with an added f projector. That projector was set by agreement with VASP, so a repeat in VASP isn't wholly independent.", "caveats": ["The learned potential treated Tb as Y. DFT has Tb with its 4f shell in the core, so the edges leave out any 4f levels.", "By our own rule, a cell is partly crystallised if its cations' strongest Bragg peak is over half a perfect crystal's. Glassy ones have 0.15 to 0.4 of it, and some lie between.", "The hybrid's gaps of these glasses can miss those of real films by about 2 eV either way. Silica's is 9.9 eV against a measured 8.9 (Afanas'ev and Stesmans, 2000), and MgO's barriers on GaN are 2.3 eV for holes and 0.1 for electrons, against a measured 1.2 and 2.8 (Supardan and colleagues, 2019)."], "quench_ps": 13.8, "partly_crystallised": false, "density_g_cm3": 5.738, "optical_permittivity_zz": 4.335, "gap_ev": {"r2scan": 2.742, "hse06": 3.469, "dielectric_dependent_pbe0": 4.044, "dielectric_dependent_pbe0_with_vibrations": 3.894}, "cations": {"Tb": {"anions_around": 5.667, "median_bond_angstrom": 2.3}, "Y": {"anions_around": 5.586, "median_bond_angstrom": 2.274}}, "largest_force_left_ev_angstrom": 0.048, "structure_from_learned_potential": {"lattice_angstrom": [[11.556, 0.0, 0.0], [0.0, 11.556, 0.0], [0.0, 0.0, 11.556]], "sites_fractional": [["O", 0.6738, 0.2039, 0.9217], ["Tb", 0.9617, 0.7268, 0.4844], ["O", 0.2104, 0.081, 0.495], ["Y", 0.0036, 0.6941, 0.7944], ["Y", 0.6038, 0.2163, 0.3338], ["O", 0.8503, 0.8566, 0.3968], ["O", 0.8642, 0.4828, 0.2463], ["Y", 0.2255, 0.7037, 0.3639], ["O", 0.8254, 0.9745, 0.1738], ["O", 0.4102, 0.0271, 0.6869], ["O", 0.9083, 0.5219, 0.7941], ["O", 0.6618, 0.4498, 0.7439], ["N", 0.7567, 0.4214, 0.0174], ["O", 0.1141, 0.0474, 0.7116], ["Tb", 0.3904, 0.0739, 0.0957], ["Y", 0.8786, 0.0921, 0.3099], ["O", 0.0535, 0.7747, 0.6372], ["O", 0.4717, 0.4287, 0.9829], ["Y", 0.1772, 0.9009, 0.5909], ["Y", 0.1781, 0.5057, 0.1129], ["N", 0.2086, 0.3124, 0.6987], ["O", 0.5813, 0.3934, 0.2476], ["Y", 0.5164, 0.8125, 0.982], ["Y", 0.1352, 0.2167, 0.0799], ["Y", 0.3494, 0.1789, 0.5929], ["O", 0.3022, 0.9287, 0.2213], ["N", 0.5567, 0.8463, 0.4715], ["Y", 0.5472, 0.549, 0.8592], ["O", 0.6058, 0.6441, 0.014], ["O", 0.1126, 0.5825, 0.4528], ["O", 0.6277, 0.5623, 0.5299], ["O", 0.2709, 0.1765, 0.2136], ["Y", 0.768, 0.5907, 0.1028], ["Tb", 0.7244, 0.9127, 0.5233], ["O", 0.8658, 0.7514, 0.1041], ["Y", 0.5425, 0.1195, 0.8088], ["Y", 0.7899, 0.3466, 0.8488], ["O", 0.147, 0.6761, 0.1939], ["O", 0.7793, 0.2141, 0.2118], ["Y", 0.8901, 0.3368, 0.1267], ["Y", 0.3457, 0.3384, 0.8528], ["O", 0.7153, 0.0441, 0.6761], ["N", 0.6444, 0.637, 0.2709], ["O", 0.1164, 0.8555, 0.4082], ["N", 0.0816, 0.3663, 0.202], ["Y", 0.4754, 0.8913, 0.2944], ["Y", 0.0132, 0.4299, 0.3781], ["O", 0.3292, 0.7644, 0.5219], ["N", 0.3785, 0.1565, 0.9194], ["O", 0.0402, 0.0699, 0.2026], ["Y", 0.7794, 0.5752, 0.647], ["Tb", 0.2624, 0.0103, 0.8462], ["Y", 0.0627, 0.3936, 0.8136], ["O", 0.3262, 0.4782, 0.2159], ["N", 0.8691, 0.976, 0.9222], ["Y", 0.2428, 0.7922, 0.084], ["O", 0.4012, 0.7129, 0.2752], ["Tb", 0.4832, 0.5714, 0.1595], ["Y", 0.6917, 0.0441, 0.0623], ["O", 0.1454, 0.5678, 0.7555], ["Tb", 0.7552, 0.9025, 0.797], ["O", 0.3889, 0.4949, 0.482], ["Y", 0.4493, 0.8451, 0.6474], ["Tb", 0.179, 0.0268, 0.3171], ["O", 0.4407, 0.2463, 0.4441], ["Y", 0.2912, 0.6744, 0.8272], ["Tb", 0.5945, 0.3134, 0.0683], ["Y", 0.7912, 0.2039, 0.5728], ["Tb", 0.5297, 0.407, 0.5869], ["Tb", 0.2343, 0.4856, 0.5932], ["Y", 0.9674, 0.9138, 0.0653], ["O", 0.7265, 0.0853, 0.4287], ["O", 0.4924, 0.7297, 0.7972], ["N", 0.5488, 0.1448, 0.1639], ["Y", 0.5021, 0.661, 0.4353], ["Tb", 0.0807, 0.2089, 0.5864], ["O", 0.1183, 0.0496, 0.9714], ["N", 0.5879, 0.8911, 0.1459], ["Y", 0.9825, 0.108, 0.8438], ["N", 0.9267, 0.2544, 0.712], ["N", 0.8107, 0.7654, 0.6636], ["O", 0.3534, 0.9114, 0.9834], ["O", 0.941, 0.2248, 0.4482], ["Tb", 0.7446, 0.813, 0.2404], ["O", 0.1701, 0.3454, 0.4615], ["O", 0.4776, 0.2678, 0.7058], ["O", 0.3581, 0.6625, 0.0124], ["O", 0.2786, 0.842, 0.7432], ["Y", 0.7189, 0.4886, 0.367], ["O", 0.3888, 0.5109, 0.7471], ["O", 0.1901, 0.3817, 0.9618], ["Y", 0.307, 0.3343, 0.329], ["O", 0.1232, 0.755, 0.9359], ["O", 0.8752, 0.5475, 0.4856], ["O", 0.972, 0.2697, 0.9596], ["O", 0.6042, 0.9561, 0.8966], ["O", 0.6788, 0.3292, 0.4894]]}, "structure_after_r2scan": {"lattice_angstrom": [[11.808, 0.378, -0.563], [0.378, 11.543, 0.165], [-0.563, 0.165, 11.421]], "sites_fractional": [["O", 0.686, 0.1768, 0.9361], ["Tb", 0.9721, 0.7276, 0.4846], ["O", 0.2117, 0.0901, 0.4988], ["Y", 0.0042, 0.7357, 0.7992], ["Y", 0.5965, 0.2044, 0.3427], ["O", 0.8309, 0.8516, 0.4132], ["O", 0.8589, 0.4208, 0.2847], ["Y", 0.217, 0.7523, 0.3423], ["O", 0.8225, 0.936, 0.1773], ["O", 0.4193, 0.0319, 0.6871], ["O", 0.9333, 0.5584, 0.8082], ["O", 0.6782, 0.4461, 0.7562], ["N", 0.7384, 0.3849, 0.0361], ["O", 0.1215, 0.0507, 0.7198], ["Tb", 0.3527, 0.0966, 0.0922], ["Y", 0.8685, 0.0395, 0.3382], ["O", 0.0389, 0.8106, 0.6337], ["O", 0.472, 0.4346, 0.9733], ["Y", 0.1671, 0.9158, 0.5823], ["Y", 0.1501, 0.5524, 0.0655], ["N", 0.2198, 0.3212, 0.6737], ["O", 0.5146, 0.3642, 0.2259], ["Y", 0.525, 0.8034, 0.9759], ["Y", 0.1196, 0.274, 0.0598], ["Y", 0.3517, 0.1929, 0.5793], ["O", 0.2766, 0.9457, 0.2206], ["N", 0.5487, 0.8398, 0.4682], ["Y", 0.5576, 0.544, 0.8562], ["O", 0.6226, 0.6322, 0.0132], ["O", 0.1158, 0.6177, 0.4173], ["O", 0.6334, 0.5624, 0.5404], ["O", 0.2492, 0.2124, 0.207], ["Y", 0.7675, 0.5461, 0.1236], ["Tb", 0.7134, 0.9035, 0.5432], ["O", 0.8704, 0.6966, 0.1536], ["Y", 0.5562, 0.1165, 0.8091], ["Y", 0.7934, 0.3134, 0.8751], ["O", 0.1259, 0.7346, 0.1626], ["O", 0.7393, 0.1738, 0.2183], ["Y", 0.8742, 0.2769, 0.1582], ["Y", 0.3508, 0.3463, 0.8376], ["O", 0.7231, 0.0479, 0.6977], ["N", 0.6438, 0.5977, 0.2785], ["O", 0.0873, 0.8916, 0.3879], ["N", 0.0443, 0.4271, 0.1442], ["Y", 0.4709, 0.913, 0.2852], ["Y", 0.0379, 0.466, 0.3271], ["O", 0.3058, 0.7893, 0.5148], ["N", 0.422, 0.1757, 0.9301], ["O", 0.9978, 0.126, 0.2313], ["Y", 0.7828, 0.5898, 0.6748], ["Tb", 0.2904, 0.0273, 0.831], ["Y", 0.0656, 0.428, 0.7721], ["O", 0.3006, 0.5087, 0.1791], ["N", 0.9511, 0.9019, 0.9162], ["Y", 0.2715, 0.7975, 0.0761], ["O", 0.3859, 0.7265, 0.2527], ["Tb", 0.4757, 0.5557, 0.1406], ["Y", 0.6595, 0.0249, 0.1007], ["O", 0.1502, 0.5818, 0.7046], ["Tb", 0.7731, 0.9081, 0.8292], ["O", 0.3997, 0.5055, 0.4595], ["Y", 0.4441, 0.8453, 0.6361], ["Tb", 0.1637, 0.0693, 0.3102], ["O", 0.4494, 0.2589, 0.4492], ["Y", 0.2958, 0.6716, 0.8056], ["Tb", 0.5765, 0.2885, 0.0596], ["Y", 0.7995, 0.184, 0.5883], ["Tb", 0.5385, 0.4067, 0.5865], ["Tb", 0.2445, 0.4962, 0.5645], ["Y", 0.9637, 0.8413, 0.1066], ["O", 0.7188, 0.0733, 0.446], ["O", 0.4964, 0.725, 0.7858], ["N", 0.5137, 0.0911, 0.2091], ["Y", 0.5098, 0.6556, 0.4125], ["Tb", 0.0787, 0.2027, 0.6008], ["O", 0.1723, 0.1072, 0.9633], ["N", 0.5878, 0.8595, 0.157], ["Y", 0.0089, 0.0884, 0.866], ["N", 0.9412, 0.2573, 0.7257], ["N", 0.7969, 0.7766, 0.6977], ["O", 0.3626, 0.926, 0.9884], ["O", 0.9386, 0.1432, 0.4837], ["Tb", 0.7347, 0.7754, 0.2567], ["O", 0.1859, 0.3705, 0.4183], ["O", 0.481, 0.2718, 0.7056], ["O", 0.3853, 0.6752, 0.993], ["O", 0.2833, 0.8534, 0.7418], ["Y", 0.7457, 0.4783, 0.4121], ["O", 0.3957, 0.5111, 0.7289], ["O", 0.1823, 0.4034, 0.9332], ["Y", 0.3363, 0.3638, 0.3072], ["O", 0.1584, 0.7019, 0.9276], ["O", 0.8809, 0.5678, 0.5145], ["O", 0.9478, 0.2285, 0.9858], ["O", 0.6169, 0.9471, 0.9146], ["O", 0.6838, 0.3207, 0.4959]]}, "run_times": ["r²SCAN and HSE06 on the channel's crystal in our DFT code (8 atoms): 8 s on 16 vCPUs (Intel Xeon).", "melt, quench and vibrations of the glass with PET-MAD, 6 runs (97 atoms): 1,461 to 2,241 s each on 4 vCPUs (AMD EPYC).", "r²SCAN relaxation of the glass in our DFT code, 6 runs (97 atoms): 212 to 545 s each on 16 vCPUs (Intel Xeon).", "levels of the glass in our DFT code, once with HSE06 and twice with dielectric-dependent PBE0, 6 runs (97 atoms): 328 to 853 s each on 16 vCPUs (Intel Xeon).", "melt and quench of the insulator on the channel with PET-MAD, 10 runs (273 atoms): 645 to 2,312 s each on 16 vCPUs (AMD EPYC, Intel Xeon).", "r²SCAN relaxation of the stack in our DFT code, 10 runs (369 atoms): 229 to 642 s each on 16 vCPUs (Intel Xeon)."]}